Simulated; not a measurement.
{"formula": "Ca2La", "space_group": "C2/m", "property": "orbital make-up of the electronic states", "method": {"name": "r²SCAN, with Löwdin's projections of the states", "program": "our DFT code", "known_error": "In our tests on 61 crystals, our DFT code and VASP agreed within 0.05 eV on a centre and 1 point on a share nine times in ten, but another choice of orbitals often changes a share by 10 to 60% of itself, and typically moves a centre by 0.1 eV, or by 0.3 for an early metal's d and 0.7 for a metal's p."}, "notes": ["Our DFT code projects the states on free atoms' orbitals, made orthogonal by Löwdin's method, and our own script averages over energy, so counts and shares are approximate.", "The remaining notes are on the crystal's structure and ground state.", "r²SCAN can give a metal moments that are too large, or that the real one lacks, and can choose the wrong order."], "caution": "The crystal's structure or ground state is in some doubt; see the notes after the results.", "values": {"filled_shells": null, "shares_at_the_fermi_level_percent": null}, "structure": {"cell": {"a": 14.507, "b": 3.809, "c": 9.233, "beta": 103.41}, "sites": [["Ca", "4i", 0.0297, 0, 0.31], ["Ca", "4i", 0.3597, 0, 0.9769], ["La", "4i", 0.3007, 0, 0.3688]], "relaxed_in": "r²SCAN", "starting_structure": "a calculated one from the Alexandria database"}, "ground_state": {"method": "r²SCAN", "program": "our DFT code", "energy_above_hull_meV_per_atom": 26, "magnetic_order": "antiferromagnetic", "kind_of_order_is_decided_in_this_method": false}, "notes_on_the_results": {"notes": ["A run for this analysis departs from the ground state's: the energy differs by over 25 meV per atom and a moment differs by 0.29 μB. So one of the two isn't converged, or they are in different states. For that reason its figures, which follow, don't count as the crystal's values. Filled states per atom, of the shells that this analysis covers, with their centre, and in brackets their mean energies around the 10% and the 90% mark: La 5d, 2.7 electrons at −0.68 eV (−1.52 to −0.12); La 4f, 0.1 electrons at −0.40 eV (−1.07 to −0.07). Energies are from the Fermi level, and states are counted down to −12 eV, or −17 for La 5d. A shell may have gaps between its marks, and a little weight in a distant band can pull either one far out. The d shell of La is wide enough to take in part of its neighbours' states, so its count can be too high. The f shell of La is empty in the free atom, so what is counted in it is mixed in from other states, and depends much on the projection.", "A run for this analysis departs from the ground state's: the energy differs by over 25 meV per atom and a moment differs by 0.29 μB. So one of the two isn't converged, or they are in different states. For that reason its figures, which follow, don't count as the crystal's values. States at the Fermi level, per eV and per atom of each element: Ca 3d 0.466, La 5d 1.025 and La 4f 0.061. So the states there are 37% Ca 3d, 41% La 5d, 2% La 4f and 19% in other orbitals. The d shells of Ca and La are wide enough to take in part of their neighbours' states, so their shares can be too high. All the states, of both spins, per eV and atom: 0.831 at the Fermi level. Below it they average 1.415 over 0.3 eV and 1.081 over 1.5 eV, and above it 1.460 and 1.642. Averaged over about 0.1 eV, the curve that gives those means has 1.417 at its own Fermi level, so the figures at the Fermi level depend much on how the states are smeared and sampled. Within 1.5 eV of the Fermi level, and averaged over about 0.1 eV, that density is highest (2.72) at the upper end of that range. It is lowest (0.67) at the lower end of that range.", "The remaining notes are on the crystal's structure and ground state.", "Another structure of this formula, one from Alexandria in space group Cmcm, lies 10 meV per atom below the crystal.", "The magnetic order is undecided, since the lowest states are too close to rank with confidence."]}, "run_times": {"this_property": ["Our DFT code, r²SCAN single point with density of states, 4 runs (12 atoms, 10×10×10 k-mesh, 18×18×18 k-mesh for the density of states, spin-polarised): 10 to 45 min each on 16 vCPUs, summing to 79 min.", "Our DFT code, r²SCAN single point with density of states, 4 runs (12 atoms, 15×15×15 k-mesh, 18×18×18 k-mesh for the density of states, spin-polarised): 27 to 48 min each on 32 vCPUs (Intel Xeon), summing to 2.5 h.", "Together these used 102 vCPU-hours.", "Of these, the runs added for the analysis of the shells (methods run: r²SCAN) used 51 vCPU-hours.", "Of these, the runs added for the analysis of the Fermi level (methods run: r²SCAN) used 51 vCPU-hours.", "A calculation may also rest on runs that weren't added for it."]}}